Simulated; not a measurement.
{"formula": "TlPbYCl6", "space_group": "P-31c", "property": "effective masses", "method": {"name": "r²SCAN+rVV10 without spin–orbit coupling or phonons, as the bare bands' conductivity masses, averaged over each edge's carriers at 300 K", "program": "The DFT code and BoltzTraP2 26.3.1", "known_error": "Without spin–orbit coupling, masses in compounds of Tl, Pb, Bi, Po or At can be far off, and in our tests on two lead chalcogenides were about four times the measured ones or more."}, "notes": ["A carrier's mass is the harmonic mean over directions.", "The distance to the next band is the least at one k-point, among the states within 0.1 eV of the edge.", "Spin–orbit coupling on its heavy atoms can change the masses markedly.", "Coordinates of k are in the reciprocal axes of the conventional cell.", "The remaining notes are on the crystal's structure and ground state.", "The gap of a halide in r²SCAN+rVV10 is typically 25 to 35% too narrow, by our tests.", "With spin–orbit coupling a gap in r²SCAN+rVV10 is usually too narrow, so it needn't be nearer the real one than the gap without."], "caution": "Some of these results are doubtful; see the notes after them.", "structure": {"cell": {"a": 7.288, "c": 12.674}, "sites": [["Tl", "2b", 0, 0, 0], ["Pb", "2c", "1/3", "2/3", 0.25], ["Y", "2d", "2/3", "1/3", 0.25], ["Cl", "12i", 0.0252, 0.3822, 0.6303]], "relaxed_in": "r²SCAN+rVV10", "starting_structure": "a calculated one from the Alexandria database"}, "values": {"electron_mass_mₑ": 2.0, "electron_masses_by_direction_mₑ": {"in the ab plane": 1.6, "along c": 3.9}, "electron_density_of_states_mass_mₑ": 1.8, "effective_density_of_conduction_states_at_300_K_per_cm3": 6.2e+19, "conduction_bottom_at": "Γ", "distance_to_the_next_conduction_band_eV": 0.0, "hole_mass_mₑ": 1.3, "hole_masses_by_direction_mₑ": {"in the ab plane": 1.1, "along c": 2.2}, "hole_density_of_states_mass_mₑ": 1.3, "effective_density_of_valence_states_at_300_K_per_cm3": 3.9e+19, "valence_top_at": "Γ", "distance_to_the_next_valence_band_eV": 0.02}, "ground_state": {"method": "r²SCAN+rVV10", "program": "dft", "energy_above_hull_meV_per_atom": 56, "magnetic_order": "none"}, "notes_on_the_results": {"notes": ["With spin–orbit coupling the conduction bottom is at a point near k = (0.33, 0.33, 0.25), so the electrons' masses may differ from these.", "A check of the slopes at some points suggests that the interpolation makes the electrons about 10% too heavy."]}, "run_times": {"this_property": ["r²SCAN+rVV10 single point with band energies, 5 runs (18 atoms, 32 k-points): from 4 s (bands at 24 k-points) to 73 s (bands at 320 k-points) on 16 vCPUs, summing to 2.9 min.", "BoltzTraP2, band interpolation and Boltzmann transport (18 atoms, 12 bands, 161 irreducible k-points): 5 s on 4 vCPUs (Intel Xeon).", "Together these used 46 vCPU-minutes."]}}